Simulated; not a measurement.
{"formula": "Cu3Al", "space_group": "Fm-3m", "property": "dilute substitutional solute", "of": {"solute": "Nb"}, "method": {"name": "r²SCAN supercell, relaxed in a fixed cell and corrected for its strain", "program": "dft", "known_error": "In pure non-magnetic metals, plain r²SCAN missed 22 measured heats of solution by 0.13 eV on average and up to 0.5, 32 changes of volume by 0.6 Å³ and up to 3.8, with transition metals' the worst, and 18 bindings with a vacancy by 0.07 eV and up to 0.2, and all three heats at saturation were 0.3 to 0.7 eV too high; no compound was checked."}, "notes": ["One atom of Nb took the place of one of Cu or Al in a supercell of 64 atoms that repeats every 10.0 Å, and the atoms were relaxed in the fixed cell. Each of three unlike sites was calculated.", "No site between the atoms was calculated. Each relaxation kept its starting symmetry, so a lower form with less would have been missed. Zero-point motion and the entropy of vibrations are left out.", "An element's sites are numbered in the order in which the structure lists them.", "The remaining notes are on the crystal's structure and ground state.", "A real form can lie above another if it is made at high pressure or temperature. DFT can also misrank two forms, as r²SCAN puts rutile above anatase, and hcp Co above bcc."], "caution": "Some of these results are doubtful; see the notes after them.", "structure": {"cell": {"a": 5.782}, "sites": [["Cu", "4a", 0, 0, 0], ["Cu", "8c", 0.25, 0.25, 0.25], ["Al", "4b", 0.5, 0.5, 0.5]], "relaxed_in": "r²SCAN", "starting_structure": "a calculated one from the Materials Project"}, "values": {"replaces": "Cu", "site": ["Cu", "4a", 0, 0, 0], "heat_of_solution_from_its_element_eV": 0.93, "chemical_potential_of_the_replaced_atom_for_that_heat_from_its_element_eV": -0.06, "heat_of_solution_at_saturation_eV": 1.43, "change_of_volume_Å3_per_solute_atom": 10.1}, "ground_state": {"method": "r²SCAN", "program": "dft", "energy_above_hull_meV_per_atom": 17, "magnetic_order": "none"}, "notes_on_the_results": {"notes": ["Its heat of solution on Cu1 is 0.93 eV, counted from bcc Nb (space group Im-3m). That is for the growth of the host that favours the solute most, with a chemical potential, counted from the element at 0 K, of −0.06 eV for Cu, in equilibrium with solid Cu₉Al₄ from the Materials Project. It would be 1.30 eV on Al and 1.31 eV on Cu2, in the growth that favours each. At saturation the heat on Cu1 is 1.43 eV, with chemical potentials, counted from the elements at 0 K, of −0.50 eV for Nb and −0.06 eV for Cu, in equilibrium with solid Cu₁₀Al₃ (structure by analogy) and solid Nb₂CuAl₃ from OQMD. That heat depends on how stable solid Cu₁₀Al₃ and solid Nb₂CuAl₃ really are, for which only a predicted structure was used. The higher that is, the less dissolves.", "Relaxing moves the nearest atoms: 8 Cu by 0.08 Å outwards on average; 6 Al by 0.01 Å outwards on average. By the cell's stress and the host's bulk modulus, each atom of Nb would swell the crystal by 10.1 Å³, or 84% of a mean atom's volume. For the fixed cell's strain, 0.04 eV has been taken off its energy there. For so large a misfit, larger cells changed the heats by up to 0.2 eV in our tests. The Nb has next to no moment.", "The remaining notes are on the crystal's structure and ground state.", "The crystal lies 17 meV per atom above another structure of this formula, one from the Materials Project in space group Pmmn."]}, "run_times": {"this_property": ["Choice of a supercell: 2 s on 16 vCPUs (Intel Xeon).", "r²SCAN single point, 3 runs (4 atoms, 3,456 k-points): 6 to 9 s each on 4 vCPUs (Intel Xeon), summing to 22 s.", "r²SCAN single point, 6 runs (64 atoms): from 35 s (3×3×3 k-mesh, spin-polarised) to 78 s (6×6×6 k-mesh) on 16 vCPUs (AMD EPYC), summing to 5.2 min.", "r²SCAN relaxation in a fixed cell, 6 runs (64 atoms, 3×3×3 k-mesh, 4 steps): 21 to 39 s each on 16 vCPUs (AMD EPYC), summing to 2.7 min.", "Together these used 2.2 vCPU-hours.", "Its runs, timed or not, include those on the perfect crystal, but not any shared ones behind its elements' energies and its competing phases."]}}